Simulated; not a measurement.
{"formula": "Y2Rh3Ir3B4", "space_group": "P2/m", "property": "electric field gradients and quadrupole couplings", "method": {"name": "r²SCAN", "program": "dft", "known_error": "These runs use's own PAW data, which differ from the ground state's."}, "notes": ["The gradients are for atoms at rest. Vzz is the tensor's principal value of largest size. A coupling is the size of eQVzz/h, for the isotope's tabulated quadrupole moment Q (Stone, IAEA, INDC(NDS)-0833, 2021). A site's number counts its element's sites in the structure's order.", "Spin–orbit coupling is left out, which can move the gradients at and beside Ir. In our tests it moved some heavy elements' by next to nothing, and Bi's in Bi₂Se₃ by over half."], "caution": "Some of these results are doubtful; see the notes after them.", "structure": {"cell": {"a": 5.406, "b": 3.126, "c": 9.391, "beta": 90.09}, "sites": [["Y", "2m", 0.2494, 0, 0.2501], ["Rh", "1b", 0, 0.5, 0], ["Rh", "1e", 0.5, 0.5, 0], ["Rh", "1f", 0, 0.5, 0.5], ["Ir", "1h", 0.5, 0.5, 0.5], ["Ir", "2n", 0.2494, 0.5, 0.7506], ["B", "2m", 0.2505, 0, 0.5837], ["B", "2m", 0.2499, 0, 0.9158]], "relaxed_in": "r²SCAN", "starting_structure": "a guess, made by putting other elements into another crystal's structure, and relaxing or resizing it with learned potentials"}, "values": {"sites": {"Y": {"Vzz_1e21_V_per_m2": 8.34, "asymmetry": 0.18}, "Rh1": {"Vzz_1e21_V_per_m2": 5.8, "asymmetry": 0.82}, "Rh2": {"Vzz_1e21_V_per_m2": 5.43, "asymmetry": 0.71}, "Rh3": {"Vzz_1e21_V_per_m2": 5.24, "asymmetry": 0.61}, "Ir1": {"Vzz_1e21_V_per_m2": 18.7, "asymmetry": 0.58, "Vzz_axis": "along b", "isotope": "191Ir", "quadrupole_coupling_size_MHz": 368, "highest_NQR_line_MHz": 194}, "Ir2": {"Vzz_1e21_V_per_m2": 19.3, "asymmetry": 0.74, "Vzz_axis": "along b", "isotope": "191Ir", "quadrupole_coupling_size_MHz": 380, "highest_NQR_line_MHz": 207}, "B1": {"Vzz_1e21_V_per_m2": -0.38, "asymmetry": 0.49, "isotope": "11B", "quadrupole_coupling_size_MHz": 0.372, "highest_NQR_line_MHz": 0.193}, "B2": {"Vzz_1e21_V_per_m2": -0.42, "asymmetry": 0.51, "isotope": "11B", "quadrupole_coupling_size_MHz": 0.409, "highest_NQR_line_MHz": 0.213}}}, "ground_state": {"method": "r²SCAN", "program": "dft", "energy_above_hull_meV_per_atom": 22, "magnetic_order": "none"}, "notes_on_the_results": {"notes": ["By Löwdin's projections in the DFT code, Ir1's d orbitals hold 7.86 electrons, and dxy + dx²−y² − (dxz + dyz)/2 − dz² is +0.08, with z along the axis of Vzz; Ir2's d orbitals hold 7.86 electrons, and dxy + dx²−y² − (dxz + dyz)/2 − dz² is +0.09, with z along the axis of Vzz. These counts move charge from anions to cations, so they compare only between sites with like neighbours, and to about 0.03 electron. A positive imbalance makes Vzz more positive, but uneven p orbitals, which aren't counted, often outweigh it.", "The gradient at Ir1 and Ir2 is less sure than the known error says.", "At Y, Rh1, Rh2, Rh3, B1 and B2, a coarser mesh of k-points may change the gradient by up to a quarter, or by 0.04 × 10²¹ V/m² where it is small.", "Where the asymmetry is near 1, Vzz's sign and axis say little."]}, "run_times": {"this_property": ["r²SCAN single point with electric field gradients (12 atoms, 1,170 k-points): 1.7 min on 4 vCPUs (Intel Xeon).", "r²SCAN single point with electric field gradients on a coarser k-mesh as a check (12 atoms, 540 k-points): 68 s on 4 vCPUs (Intel Xeon).", "r²SCAN single point (12 atoms, 540 k-points): 16 s on 16 vCPUs (AMD EPYC).", "Together these used 16 vCPU-minutes."]}}